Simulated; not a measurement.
{"formula": "FrMn4O8", "space_group": "C2/m", "property": "magnetic ordering temperature, exchange couplings and magnons", "method": {"name": "r²SCAN+U (U = 1.7 eV on Mn) fit to collinear orders' energies, with a classical Monte Carlo", "program": "The DFT code and UppASD 6.0.2", "known_error": "On oxides and fluorides with a U it was mostly too low, and came within a quarter of the measured ordering temperature for 7 of 9 in our first test but only 1 of 11 in a second, where it gave 0.1 to 2 times the measured one, and it was far too high for a ferromagnetic iodide."}, "notes": ["These values belong to the calculated collinear order, which may well not be the real one, and another order would have others.", "The couplings are from the energies of collinear orders, with the relaxed crystal held. 26 runs were made, in cells of up to 26 atoms. The k-meshes have 48 to 96 points.", "The model leaves out anisotropy, which can hold a collinear order against a small gain.", "The Curie–Weiss temperature is much rougher than an ordering temperature, and can have the wrong sign where couplings compete.", "A coupling's neighbours are the number of such pairs that an atom of its first site has, on average.", "With a U the couplings and magnons may still be too strong. Classical spins order too low, which can hide that in the temperature.", "An element's sites are numbered as they come in the structure.", "The values leave out spin–orbit coupling.", "The remaining notes are on the crystal's structure and ground state.", "Nearly all the compounds of Fr from which the hull is built are copies of like elements' compounds, so a missing competing phase is likelier than usual.", "In our tests on oxides, the gap in r²SCAN with a U missed measured ones by 0.5 eV on average, and was about as often too wide as too narrow.", "r²SCAN+U can choose the wrong magnetic order, or give one to a crystal that really has none."], "caution": "Some of these results are doubtful; see the notes after them.", "structure": {"cell": {"a": 9.902, "b": 5.846, "c": 8.167, "beta": 114.57}, "sites": [["Fr", "2a", 0, 0, 0], ["Mn", "2c", 0, 0, 0.5], ["Mn", "2d", 0, 0.5, 0.5], ["Mn", "4f", 0.25, 0.25, 0.5], ["O", "4i", 0.2135, 0, 0.632], ["O", "4i", 0.2894, 0, 0.3734], ["O", "8j", 0.0426, 0.2338, 0.3671]], "relaxed_in": "r²SCAN+U (U = 1.7 eV on Mn)", "starting_structure": "a guess, made by putting other elements into another crystal's structure, with its cell estimated from like compounds, by learned potentials and a fit to DFT's volumes"}, "values": {"curie_temperature_K": null, "mean_field_temperature_K": null, "curie_weiss_temperature_K": 24, "model_keeps_the_order": false, "magnon_bandwidth_meV": null, "mean_spins_with_what_they_induce_μB": {"Mn1": 3.0, "Mn2": 4.0, "Mn3": 3.0}, "chief_couplings": [{"pair": "Mn1–Mn3", "distance_Å": 2.87, "neighbours": 4, "spins": "opposed", "J_meV": 7.2}, {"pair": "Mn2–Mn3", "distance_Å": 2.87, "neighbours": 4, "spins": "opposed", "J_meV": -12.4}, {"pair": "Mn1–Mn2", "distance_Å": 2.92, "neighbours": 2, "spins": "parallel", "J_meV": 16.5}, {"pair": "Mn1–Mn2", "distance_Å": 4.95, "neighbours": 2, "spins": "parallel", "J_meV": 0.9}, {"pair": "Mn3–Mn3", "distance_Å": 2.92, "neighbours": 2, "spins": "parallel", "J_meV": 7.8}, {"pair": "Mn3–Mn3", "distance_Å": 4.95, "neighbours": 2, "spins": "parallel", "J_meV": -2.3}, {"pair": "Mn3–Mn3", "distance_Å": 5.75, "neighbours": 2, "spins": "parallel", "J_meV": -1.5}, {"pair": "Mn1–Mn1", "distance_Å": 5.85, "neighbours": 2, "spins": "parallel", "J_meV": -2.8}]}, "ground_state": {"method": "r²SCAN+U", "program": "dft", "energy_above_hull_meV_per_atom": 6, "magnetic_order": "ferrimagnetic", "kind_of_order_is_decided_in_this_method": false}, "notes_on_the_results": {"notes": ["They are fitted to E = −Σ J e·e over pairs of unit vectors, so a positive J favours parallel spins. There are 16 couplings, out to 7.6 Å, which take in those of longer bonds. Of the couplings, 8 are too small to tell from none, and taken as none. The fit misses the energies by 0.45 meV per spin, where those energies span 42 meV per spin. With only 8 of the couplings it misses by 0.84, so the others may be standing in for something else, and the results are rough.", "All of one atom's couplings add up to: Mn1 +0.24, Mn2 +84.2, Mn3 +18.5 meV. In such a sum each counts as positive where it favours this order. In the model, parallel spins lie 10 meV per spin above this order, with the structure held.", "Cooled in UppASD, the model ends in a spiral or canted state, 1.3 meV per spin below this order. That gain is 7.9% of the cooled state's energy. In that state the Mn1–Mn3 pairs at 2.87 Å that are opposed in this order have a mean cosine of +0.04, and the Mn1–Mn2 pairs at 2.92 Å that are parallel in this order have a mean cosine of +0.56.", "In a classical Monte Carlo (UppASD) the cooled state orders at 38 K, against 161 K in mean field. Since that state isn't the collinear order that was calculated, neither of its temperatures is given as a value. In one direction its order has next to no stiffness, since its layers or chains are hardly coupled or since couplings cancel, and a lone layer or chain of such spins never quite orders. So the Monte Carlo's figure is only an estimate: the temperature at which the order spreads across the finite sample that was simulated, or across one of its layers. Whether and where the real crystal orders would depend on its anisotropy and on quantum fluctuations, which are left out. In a ferrimagnet the Curie–Weiss temperature describes only the susceptibility far above the transition, and says little about the transition itself.", "With the same couplings, quantum spins that all had one S would have mean-field and Curie–Weiss temperatures (S + 1)/S times as large as these classical ones. But the model's moments differ in size, and if the real spins do too, no such factor holds.", "The remaining notes are on the crystal's structure and ground state.", "The magnetic order is undecided, since the lowest states are too close to rank with confidence."]}, "run_times": {"this_property": ["r²SCAN+U single point, 4 runs (13 atoms, 96 k-points, spin-polarised): 61 to 62 s each on 4 vCPUs (Intel Xeon), summing to 4.1 min.", "r²SCAN+U single point, 22 runs (spin-polarised): from 36 s (26 atoms, 50 k-points) to 2.4 min (26 atoms, 54 k-points) on 16 vCPUs (Intel Xeon), summing to 31 min.", "UppASD, classical Heisenberg Monte Carlo temperature scan with the model's ground state (4 spins and 19 couplings per cell, supercells of some thousands of spins): 41 s on 16 vCPUs (Intel Xeon).", "Together these used 8.8 vCPU-hours."]}}